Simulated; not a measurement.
{"formula": "BaMnS3", "space_group": "P6_3/mmc", "property": "refractive index and optical absorption", "method": {"name": "r²SCAN by independent particles, moved to HSE06's gap, without excitons, local fields, phonons or spin–orbit coupling", "program": "dft", "known_error": "We have no test on magnets, and in our tests on 54 other crystals with direct gaps over 1.2 eV, it missed the refractive index measured below the gap by 3% on average."}, "notes": ["HSE06 can hold up moments and open a false gap in a compound that is really a metal, as many with one d electron or a mixed valence are.", "The onsets share the error of HSE06's gap. In our tests on 44 magnetic insulators of 3d metals, HSE06 missed the measured gap, mostly an edge of absorption, by 0.7 eV on average, and was usually too wide.", "The remaining notes are on the crystal's structure and ground state.", "r²SCAN can choose the wrong magnetic order, or give one to a crystal that really has none."], "caution": "Some of these results are doubtful; see the notes after them.", "values": {"refractive_index_at_long_wavelengths": 3.09, "electronic_permittivity": 9.55, "refractive_index_at_589_nm": 3.68, "refractive_index_at_589_nm_by_polarisation": {"across c": 3.36, "along c": 4.24}, "birefringence_at_long_wavelengths": 0.314, "birefringence_at_589_nm": 0.885, "abbe_number": null, "onset_of_direct_absorption_at_1_per_μm_eV": 1.23, "onset_above_band_gap_eV": 0.61, "onset_of_direct_absorption_at_10_per_μm_eV": 1.72, "direct_absorption_at_589_nm_per_μm": 17, "efficiency_of_an_ideal_solar_cell_0.5_μm_thick_by_direct_absorption_percent": 13.4}, "structure": {"cell": {"a": 6.7, "c": 5.747}, "sites": [["Ba", "2c", "1/3", "2/3", 0.25], ["Mn", "2a", 0, 0, 0], ["S", "6h", 0.8404, 0.6808, 0.25]], "relaxed_in": "r²SCAN", "starting_structure": "a calculated one, made by putting other elements into a structure from the Materials Project or the Crystallography Open Database and relaxing it with the learned potential PET-OMat"}, "ground_state": {"method": "r²SCAN", "program": "dft", "energy_above_hull_meV_per_atom": 5, "magnetic_order": "antiferromagnetic"}, "notes_on_the_results": {"notes": ["Every transition is moved up by 0.40 eV, which makes the least direct gap 0.62 eV, as in HSE06. That is also its band gap.", "The transition across r²SCAN's least direct gap is forbidden or nearly so: its Kane energy 2|p|²/m is under 0.01 eV. The first transition at that point whose mean Kane energy is 1 eV or more lies 1.81 eV higher.", "Direct absorption that is under 1 per μm, but can still matter in a thick piece, begins at the least direct gap of 0.62 eV.", "Some polarisation reaches 1 per μm at 1.00 eV, and at 1.35 eV all of them do, a spread of 0.35 eV. By axis, it is first reached at 1.30 eV across c and 1.00 eV along c.", "Up to 8 eV, the mean ε₂, smoothed, has 5 peaks, of which the lowest in energy and the most prominent are 13 at 2.5 eV, 6.2 at 5.3 eV, 5.9 at 6.1 eV and 4.8 at 7.6 eV.", "Light of 589 nm lies above the direct gap, so the index there is the real part of a complex one, which we haven't tested and which can change fast with the wavelength. The mean index doesn't rise from 656 nm to 486, where it is 3.68 and 3.34, so it has no Abbe number.", "Sunlight (AM1.5G) offers 61.5 mA/cm² above the band gap of 0.62 eV, of which a film 500 nm thick on a mirror, with no reflection at its front, absorbs 42.9. With only the radiative loss of a perfect absorber with that gap, a film's efficiency would be 13.4%. That is as uncertain as the absorption near the edge.", "The shift exceeds the gap that it corrects, so the strength of the absorption near the edge is uncertain. Where that absorption is strong, the index is uncertain too, even at long wavelengths. In a magnet one shift for all transitions is crude, and those within an ion's own shell, which colour many such crystals, are missing.", "The order of its spins splits polarisations that the given structure makes alike, so the spread of the onsets is unsure, and the birefringence may owe something to that order.", "The remaining notes are on the crystal's structure and ground state.", "The crystal lies 5 meV per atom above another structure of this formula, one from OQMD in space group Pnma.", "Calculated moments can open a gap as narrow as this crystal's in one that is really a metal, as r²SCAN's do in TaSe₂, though a real gap may also be wider."]}, "run_times": {"this_property": ["HSE06 single point with band energies, 2 runs (20 atoms, 18 k-points, spin-polarised): 44 s (bands at 4 k-points) and 70 s (bands at 5 k-points) on 16 vCPUs (AMD EPYC).", "PBEsol+U single point, 6 runs (20 atoms, 8 k-points, spin-polarised): 9 to 14 s each on 4 vCPUs (AMD EPYC), summing to 72 s.", "PBEsol+U search for the lowest filling of the orbitals (20 atoms, 8 k-points, spin-polarised, light settings): 9 s on 4 vCPUs (AMD EPYC).", "HSE06 single point with band energies (20 atoms, 18 k-points, bands at 4 k-points, spin-polarised): 5.0 min on 16 vCPUs (AMD EPYC).", "r²SCAN single point with independent-particle optics, 2 runs (20 atoms, 100 k-points, spin-polarised): 27 s (1 k-point for the optics, 65 empty bands) and 16 min (124 empty bands) on 16 vCPUs (AMD EPYC).", "Together these used 6.4 vCPU-hours."]}}